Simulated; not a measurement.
{"formula": "PdAu5Zn4", "space_group": "P4/mmm", "property": "Mössbauer parameters", "of": {"nucleus": "197Au"}, "method": {"name": "r²SCAN", "program": "dft", "known_error": "Those of linear gold(I) were 11 to 38% too small, and those of square-planar gold(III) up to 1.9 mm/s off, most of all where the measured one is near zero."}, "notes": ["Spin–orbit coupling is left out, which can move the gradients at and beside Au. In our tests it moved some heavy elements' by next to nothing, and Bi's in Bi₂Se₃ by over half."], "caution": "Some of these results are doubtful; see the notes after them.", "structure": {"cell": {"a": 3.152, "c": 15.802}, "sites": [["Pd", "1a", 0, 0, 0], ["Au", "1d", 0.5, 0.5, 0.5], ["Au", "2h", 0.5, 0.5, 0.1076], ["Au", "2h", 0.5, 0.5, 0.3019], ["Zn", "2g", 0, 0, 0.1999], ["Zn", "2g", 0, 0, 0.4009]], "relaxed_in": "r²SCAN", "starting_structure": "a calculated one from the Alexandria database"}, "values": {"sites": {"Au1": {"isomer_shift_mm_per_s": null, "quadrupole_splitting_mm_per_s": null}, "Au2": {"isomer_shift_mm_per_s": null, "quadrupole_splitting_mm_per_s": -0.11, "Vzz_1e21_V_per_m2": -1.03, "asymmetry": 0, "Vzz_axis": "along c"}, "Au3": {"isomer_shift_mm_per_s": null, "quadrupole_splitting_mm_per_s": -0.23}}}, "ground_state": {"method": "r²SCAN", "program": "dft", "energy_above_hull_meV_per_atom": 56, "magnetic_order": "none"}, "notes_on_the_results": {"notes": ["The parameters are for atoms at rest. Velocities are for the γ ray of 77.3 keV. The splitting has the sign of eQVzz, for the ground level's tabulated quadrupole moment Q of +547 mb (Stone, IAEA, INDC(NDS)-0833, 2021). A site's number counts its element's sites in the structure's order.", "At Au1 the isomer shift comes out as +2.04 mm/s.", "At Au1 the calculation gives a quadrupole splitting of −0.03 mm/s, from Vzz = −0.24 along c and η = 0 (a coarser mesh of k-points changes it by 0.06 mm/s), with Vzz in 10²¹ V/m². The mesh changes the quadrupole splitting by more than its size, so it isn't given as a value.", "At Au2 the isomer shift comes out as +1.37 mm/s.", "At Au2, a coarser mesh of k-points changes the quadrupole splitting by 0.02 mm/s.", "At Au3 the isomer shift comes out as +1.96 mm/s.", "At Au3, a coarser mesh of k-points changes the quadrupole splitting by 0.07 mm/s.", "So its gradient, in 10²¹ V/m², isn't given as a value: Vzz = −2.13 along c and η = 0.", "By Löwdin's projections in the DFT code, Au1's d orbitals hold 9.79 electrons, and dxy + dx²−y² − (dxz + dyz)/2 − dz² is 0.00, with z along the axis of Vzz; Au2's d orbitals hold 9.77 electrons, and dxy + dx²−y² − (dxz + dyz)/2 − dz² is 0.00, with z along the axis of Vzz; Au3's d orbitals hold 9.79 electrons, and dxy + dx²−y² − (dxz + dyz)/2 − dz² is 0.00, with z along the axis of Vzz. These counts move charge from anions to cations, so they compare only between sites with like neighbours, and to about 0.03 electron. A positive imbalance makes Vzz more positive, but uneven p orbitals, which aren't counted, often outweigh it.", "The isomer shift is against a source in Pt, from the density at the nucleus by a straight line that is fitted to the measured shifts of 12 sites. It misses those by nearly a fifth of their range, so the shift isn't given as a value."]}, "run_times": {"this_property": ["r²SCAN single point with electric field gradients (10 atoms, 2,592 k-points): 1.9 min on 4 vCPUs (Intel Xeon).", "r²SCAN single point with electric field gradients on a coarser k-mesh as a check (10 atoms, 1,176 k-points): 74 s on 4 vCPUs (Intel Xeon).", "r²SCAN single point (10 atoms, 576 k-points): 57 s on 4 vCPUs (Intel Xeon).", "Together these used 16 vCPU-minutes."]}}